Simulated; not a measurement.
{"formula": "Y3Mg3PtAu2", "space_group": "P-62m", "property": "plasma frequency and Fermi velocity", "method": {"name": "r²SCAN", "program": "The DFT code and BoltzTraP2 26.3.1", "known_error": "In our tests on 28 metals, its plasma frequencies missed the measured ones by 13% in the median and were mostly too high, most of all in the magnets Fe and FeSn, at 1.7 and 2.6 times the measured."}, "notes": ["BoltzTraP2 interpolated the bands from 240 irreducible k-points. The sums over the Fermi surface are at 300 K, without spin–orbit coupling. The plasma frequency is Drude's, unscreened. All electrons are taken to have one mean free path λ, which isn't calculated. Correlations that make electrons heavier are left out."], "values": {"plasma_frequency_eV": 3.76, "rms_fermi_velocity_1e5_m_per_s": 3.76, "resistivity_times_mean_free_path_1e-16_ohm_m2": 15.0, "lowest_plasma_frequency_eV": 3.04, "highest_plasma_frequency_eV": 4.9, "resistivity_times_mean_free_path_along_best_axis_1e-16_ohm_m2": 9.05, "resistivity_times_mean_free_path_along_worst_axis_1e-16_ohm_m2": 22.3}, "structure": {"cell": {"a": 7.473, "c": 4.135}, "sites": [["Y", "3f", 0.4048, 0, 0], ["Mg", "3g", 0.7599, 0, 0.5], ["Pt", "1a", 0, 0, 0], ["Au", "2d", "1/3", "2/3", 0.5]], "relaxed_in": "r²SCAN", "starting_structure": "a calculated one from the Open Quantum Materials Database"}, "ground_state": {"method": "r²SCAN", "program": "dft", "energy_above_hull_meV_per_atom": 10, "magnetic_order": "none"}, "notes_on_the_results": {"notes": ["The plasma frequency is 3.04 eV in the ab plane and 4.90 along c, with a root mean square of 3.76. On their own k-mesh, these sums have 0.85 states per eV and atom at the Fermi level.", "The resistivity times λ is 22.3 × 10⁻¹⁶ Ω m² in the ab plane and 9.05 along c, with a harmonic mean of 15.0."]}, "run_times": {"this_property": ["r²SCAN single point with band energies (9 atoms, 270 k-points, bands at 48 k-points): 23 s on 4 vCPUs (AMD EPYC).", "r²SCAN single point with band energies, 4 runs (9 atoms, 270 k-points): from 12 s (bands at 240 k-points) to 28 s (bands at 320 k-points) on 16 vCPUs (AMD EPYC), summing to 80 s.", "BoltzTraP2, band interpolation and Boltzmann transport, 3 runs (9 atoms, 6 bands): from 4 s (48 irreducible k-points) to 6 s (240 irreducible k-points) on 4 vCPUs (AMD EPYC), summing to 16 s.", "Together these used 24 vCPU-minutes."]}}